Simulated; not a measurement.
{"formula": "Ga2Se3", "space_group": "Imm2", "property": "Seebeck coefficient against doping and temperature", "of": {"carriers": "electrons"}, "method": {"name": "Boltzmann equation at a constant relaxation time, on HSE06's bands with spin–orbit coupling, as our own script fitted them to its levels and r²SCAN's", "program": "The DFT code and BoltzTraP2 26.3.1", "known_error": "In our only tests with gaps over 1 eV in r²SCAN, on three oxides and TiCoSb, whose gaps reach 2.2 eV, it fell short of all 14 measured coefficients, typically by a third."}, "notes": ["BoltzTraP2 interpolated the bands from 260 k-points that symmetry leaves distinct, and misses further points near the edges by about 1 meV.", "Each mass is that of one parabolic band with as many electrons and the same conductivity or Seebeck coefficient.", "The values without an axis are for grains of all orientations side by side.", "While one sign of carrier conducts, the coefficient depends on how the relaxation time changes with energy, and not on its length. The second set of values has scattering in proportion to the density of states, which in doped crystals missed measurements by more, nearly always falling short, and sometimes had the wrong sign.", "Doping only moves the Fermi level in the static crystal's bands, which is crude at 10²¹ per cm³. Phonon drag and polarons are left out, and whether the crystal can be so doped or so heated isn't calculated."], "caution": "Some of these results are doubtful; see the notes after them.", "structure": {"cell": {"a": 3.834, "b": 11.57, "c": 5.556}, "sites": [["Ga", "4d", 0, 0.1599, 0], ["Se", "2a", 0, 0, 0.2563], ["Se", "4d", 0, 0.3412, 0.2237]], "relaxed_in": "r²SCAN+rVV10", "starting_structure": "a calculated one from the Materials Project"}, "values": {"net_doping_per_cm3": [1e+18, 1e+19, 1e+20, 1e+21], "seebeck_coefficient_microvolt_per_K": {"300 K": [-267, -103, -52, null], "600 K": [-363, -181, -102, null], "900 K": [-445, -260, -151, null]}, "seebeck_coefficient_with_scattering_by_density_of_states_microvolt_per_K": {"300 K": [-216, -66, 34, null], "600 K": [-301, -121, 13, null], "900 K": [-355, -166, -16, null]}, "seebeck_coefficient_by_axis_microvolt_per_K": {"a": {"300 K": [-268, -104, -61, null], "600 K": [-367, -187, -118, null], "900 K": [-458, -275, -169, null]}, "b": {"300 K": [-266, -101, -38, null], "600 K": [-357, -174, -79, null], "900 K": [-428, -241, -123, null]}, "c": {"300 K": [-268, -103, -49, null], "600 K": [-362, -180, -96, null], "900 K": [-440, -254, -142, null]}}, "conductivity_over_relaxation_time_1e18_per_ohm_m_s": {"300 K": [0.16, 1.5, 11, null], "600 K": [0.15, 1.4, 11, null], "900 K": [0.13, 1.3, 10, null]}, "conductivity_over_relaxation_time_by_axis_1e18_per_ohm_m_s": {"a": {"300 K": [0.19, 1.8, 15, null], "600 K": [0.18, 1.8, 15, null], "900 K": [0.17, 1.6, 14, null]}, "b": {"300 K": [0.13, 1.2, 7.4, null], "600 K": [0.11, 1.1, 6.9, null], "900 K": [0.097, 0.92, 6.3, null]}, "c": {"300 K": [0.16, 1.5, 11, null], "600 K": [0.15, 1.4, 11, null], "900 K": [0.13, 1.3, 9.8, null]}}, "undoped_seebeck_coefficient_microvolt_per_K": {"900 K": -554}, "undoped_seebeck_coefficient_with_scattering_by_density_of_states_microvolt_per_K": {"900 K": -880}, "undoped_seebeck_coefficient_by_axis_microvolt_per_K": {"a": {"900 K": -270}, "b": {"900 K": -908}, "c": {"900 K": -796}}, "undoped_conductivity_over_relaxation_time_1e18_per_ohm_m_s": {"900 K": 0.00028}, "undoped_conductivity_over_relaxation_time_by_axis_1e18_per_ohm_m_s": {"a": {"900 K": 0.00042}, "b": {"900 K": 0.00017}, "c": {"900 K": 0.00025}}, "undoped_carriers_of_each_sign_per_cm3": {"900 K": 1700000000000000.0}, "fermi_level_above_the_conduction_band_bottom_eV": {"300 K": [-0.01, 0.09, 0.35, null], "600 K": [-0.08, 0.06, 0.31, null], "900 K": [-0.19, 0.01, 0.27, null]}, "conductivity_mass_in_electron_masses": {"300 K": [0.17, 0.19, 0.25, null], "600 K": [0.19, 0.2, 0.26, null], "900 K": [0.21, 0.22, 0.28, null]}, "seebeck_mass_in_electron_masses": {"300 K": [0.17, 0.17, 0.38, null], "600 K": [0.18, 0.19, 0.4, null], "900 K": [0.23, 0.25, 0.44, null]}, "highest_power_factor_over_relaxation_time_1e10_W_per_m_K2_s": {"300 K": 6.6, "600 K": 20, "900 K": 39}, "doping_at_that_power_factor_per_cm3": {"300 K": 3e+20, "600 K": 3e+20, "900 K": 5e+20}, "seebeck_coefficient_at_that_power_factor_microvolt_per_K": {"300 K": -52, "600 K": -82, "900 K": -103}, "with_a_coefficient_of_at_least_100_microvolt_per_K": {"highest_power_factor_over_relaxation_time_1e10_W_per_m_K2_s": {"300 K": 1.7, "600 K": 15}, "doping_at_that_power_factor_per_cm3": {"300 K": 6e+18, "600 K": 2e+20}, "seebeck_coefficient_at_that_power_factor_microvolt_per_K": {"300 K": -133, "600 K": -100}}, "gap_of_these_bands_eV": 1.61}, "ground_state": {"method": "r²SCAN+rVV10", "program": "dft", "energy_above_hull_meV_per_atom": 7, "magnetic_order": "none"}, "notes_on_the_results": {"notes": ["The bands are r²SCAN's, corrected by a fit to HSE06's own levels at 54 k-points. Near the edges the fit misses a point that is left out of it by about 1 meV, on average.", "The bands have a gap of 1.61 eV, against a gap of 1.10 eV in r²SCAN with spin–orbit coupling.", "Within 0.3 eV of their bottom, the conduction bands have minima at Γ (one valley).", "The undoped values hang on the gap, and the coefficient above all on the assumption that electrons and holes have the same relaxation time. At 900 K they hold only for a perfect crystal, since a real one's defects can outnumber so few carriers. At 900 K the coefficient can be tens of μV/K off, since the sums count no state over 18 kT from the Fermi level. At 300 and 600 K the gap is too wide for the sums to give them.", "A null Seebeck coefficient at one doping is where the Fermi level would lie over 0.5 eV beyond the gap, which wasn't calculated.", "The highest power factor is sought among the dopings of 10¹⁷ to 10²¹ per cm³ that give the coefficient the carriers' own sign, and leave the Fermi level within 0.5 eV of the gap. At 900 K it is still rising at one of those limits. At 300 and 600 K its coefficient is under 100 μV/K in size, so the carriers' own conduction of heat would leave a poor thermoelectric.", "The remaining notes are on the crystal's structure and ground state.", "The crystal lies 7 meV per atom above another structure of this formula, a measured one (COD 2020137) in space group Cc.", "At its size, the gap in r²SCAN+rVV10 is typically 20 to 40% too narrow, by our tests, and can be under half the real one."]}, "run_times": {"this_property": ["r²SCAN single point, 2 runs (5 atoms): 5 s (64 k-points) and 13 s (320 k-points) on 4 vCPUs (AMD EPYC).", "r²SCAN single point with band energies, 2 runs (5 atoms, 64 k-points): 7 s (bands at 8 k-points) and 10 s (bands at 96 k-points) on 4 vCPUs (AMD EPYC).", "r²SCAN+SOC single point with band energies, 3 runs (5 atoms, 64 k-points): from 12 s (bands at 87 k-points) to 16 s (bands at 107 k-points) on 16 vCPUs (AMD EPYC), summing to 41 s.", "r²SCAN+SOC single point with band energies, 3 runs (5 atoms, 64 k-points): from 15 s (bands at 13 k-points) to 18 s (bands at 25 k-points) on 4 vCPUs (AMD EPYC), summing to 49 s.", "Gaussian-process model of a hybrid's correction to the bands, 3 runs: 1 s each on 4 vCPUs (AMD EPYC), summing to 3 s.", "HSE06+SOC single point with band energies, 2 runs (5 atoms, 48 k-points, light settings): 60 s (bands at 17 k-points) and 66 s (bands at 22 k-points) on 16 vCPUs (AMD EPYC).", "BoltzTraP2, band interpolation and Boltzmann transport (5 atoms, 12 bands, 260 irreducible k-points): 16 s on 4 vCPUs (AMD EPYC).", "BoltzTraP2, band interpolation and search for valleys (5 atoms, 12 bands, 260 irreducible k-points): 10 s on 4 vCPUs (AMD EPYC).", "Together these used 52 vCPU-minutes."]}}